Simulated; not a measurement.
{"formula": "N2S4O2", "space_group": "P-1", "property": "spin–orbit splittings at the band edges", "method": {"name": "r²SCAN with spin–orbit coupling", "program": "dft", "known_error": "In our tests on 11 semiconductors with no atom heavier than tellurium, r²SCAN's split-off energies were typically 5% under the measured ones (in Carrier and Wei, arXiv:cond-mat/0403409), while its gaps are usually too narrow, and its spin splittings have had only one test against measurement (Sakano et al., arXiv:1205.3005)."}, "notes": ["The bands, and so the gap, were made self-consistent with spin–orbit coupling, with no atom moved.", "The crystal has an inversion, which with time reversal keeps every level twofold, so no band's spins are split.", "Coordinates of k are in the reciprocal axes of the conventional cell.", "The remaining notes are on the crystal's structure and ground state.", "In a crystal of molecules, the gap in r²SCAN+rVV10 was typically 35 to 45% narrower than by G₀W₀ in our tests."], "structure": {"cell": {"a": 4.067, "b": 7.715, "c": 10.22, "alpha": 111.4, "beta": 92.95, "gamma": 101.88}, "sites": [["N", "2i", 0.1452, 0.1796, 0.221], ["N", "2i", 0.2207, 0.8501, 0.3714], ["S", "2i", -0.0065, 0.7925, 0.2144], ["S", "2i", 0.1185, 0.7515, 0.4749], ["S", "2i", 0.2711, 0.9783, 0.1396], ["S", "2i", 0.2596, 0.3605, 0.1887], ["O", "2i", 0.1952, 0.4018, 0.5716], ["O", "2i", 0.4854, 0.3512, 0.0801]], "relaxed_in": "r²SCAN+rVV10", "starting_structure": "a calculated one from the Materials Project"}, "values": {"r²SCAN_gap_without_the_coupling_eV": 2.11, "r²SCAN_gap_with_the_coupling_eV": 2.11, "valence_top_at": "zone-boundary point k = (0.5, 0, 0)", "conduction_bottom_at": "near k = (0, 0.33, −0.42)", "valence_spin_splitting_meV": 0, "valence_spin_splitting_coefficient_α_eV_Å": 0, "conduction_spin_splitting_meV": 0, "conduction_spin_splitting_coefficient_α_eV_Å": 0}, "ground_state": {"method": "r²SCAN+rVV10", "program": "dft", "energy_above_hull_meV_per_atom": 298, "magnetic_order": "none"}, "notes_on_the_results": {"notes": ["Without the coupling, neither edge is a threefold level that lies clear of the other bands, so no split-off energy is given."]}, "run_times": {"this_property": ["r²SCAN single point, 2 runs (16 atoms): 9 s (36 k-points) and 21 s (160 k-points) on 4 vCPUs (AMD EPYC).", "r²SCAN single point with band energies, 2 runs (16 atoms, 36 k-points): 19 s (bands at 44 k-points) and 21 s (bands at 127 k-points) on 4 vCPUs.", "r²SCAN single point with band energies (16 atoms, 36 k-points, bands at 15 k-points): 2 s on one H100 GPU.", "r²SCAN+SOC single point with band energies (16 atoms, 36 k-points, with a search for the band edges over many further k-points): 14 s on 16 vCPUs (Intel Xeon).", "Together these used 8.4 vCPU-minutes and 2 s of an H100."]}}